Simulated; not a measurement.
{"formula": "Hf2Cr3Co", "space_group": "C2/m", "property": "magnetic moments under pressure", "method": {"name": "r²SCAN, from cells of slightly less and more volume with the shape and atoms relaxed, at 0 K", "program": "dft", "known_error": "In our tests of r²SCAN on three strongly magnetic metals, the net moment's fall with pressure was within 12% of the measured one in two of them, but three times too small in YFe₂, and in 29 crystals whose d ln m/d ln V was 1 or more, another meta-GGA found no magnetic order in half, and typically differed by a factor of two in the rest."}, "notes": ["r²SCAN can give V, Cr or Mn moments that are too large, or that the real metal lacks, and may then make it far too soft. In one test, on ten metals in which a third or more of the atoms were of those elements and had at least 1 μB, three bulk moduli were 24 to 43% below the measured ones, and the rest within 18%.", "The values leave out spin–orbit coupling.", "The remaining notes are on the crystal's structure and ground state.", "r²SCAN puts the magnetic metals Cr, Fe and Co too low in energy beside many of their compounds, so one that has been made can seem unstable, most of all where that element is among its competing phases.", "r²SCAN can give a metal moments that are too large, or that the real one lacks, and can choose the wrong order."], "values": {"log_moment_slope_with_log_volume": 2.94, "hydrostatic_bulk_modulus_GPa": 113}, "structure": {"cell": {"a": 8.332, "b": 5.23, "c": 5.034, "beta": 123.98}, "sites": [["Hf", "4i", 0.3712, 0, 0.6234], ["Cr", "2a", 0, 0, 0], ["Cr", "4e", 0.25, 0.25, 0], ["Co", "2c", 0, 0, 0.5]], "relaxed_in": "r²SCAN", "starting_structure": "a calculated one from the Alexandria database"}, "ground_state": {"method": "r²SCAN", "program": "dft", "energy_above_hull_meV_per_atom": 128, "magnetic_order": "ferrimagnetic"}, "notes_on_the_results": {"notes": ["With 2% less and more volume (steps of 0.02 in ln V), and the shape and atoms relaxed, in the same magnetic order, the pressure changes by +2.26 and −2.24 GPa, which is a bulk modulus of 113 GPa. Each 1% of volume changes a by 0.24%, b by 0.55% and c by 0.23%, and the angles too.", "The integral of the spin density's size, which is 1.51 μB per atom, changes by −6.31% when squeezed and by +5.44% when stretched, so d ln m/d ln V is 2.94. The net moment changes by −0.169 and +0.124 μB per formula unit.", "The remaining notes are on the crystal's structure and ground state.", "The crystal's relaxation began in space group R-3m with 6 atoms in the primitive cell, and didn't keep that symmetry."]}, "run_times": {"this_property": ["r²SCAN relaxation in a fixed cell, 9 runs (6 atoms, 10×10×10 k-mesh, spin-polarised): from 17 s to 99 s (both of those: 2 steps) on 16 vCPUs, summing to 5.1 min."]}}